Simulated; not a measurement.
{"material": "amorphous ZrSiO₄", "defect": "interstitial B", "method": "These results are calculated by density functional theory, in the hybrid HSE06 unless a key names another functional. The film is modelled by 6 periodic cells, with no surface, which were chosen from 8 for a low energy, a wide gap and few dangling bonds. First the learned potential PET-MAD-S 1.6 quenched them from the melt at about 70 K/ps, with springs to keep hot anions from pairing. r²SCAN then aged each by keeping whichever of over 100 local disturbances lowered it, and r²SCAN+rVV10 relaxed it to zero stress. Plain r²SCAN then relaxed its atoms once more. Each site is a random hollow of a cell. The film only relaxes about the defect, and isn't melted or annealed with it, so an impurity that was there during growth may be bonded otherwise. The search can move the defect by a bond or more, and to another place at each charge. Our plane-wave PAW DFT code relaxed each charge at fixed volume and spin, first in r²SCAN (500 eV) from distorted starts and from the neighbouring charges' structures, and then in HSE06 (450 eV) from the best of those, at Γ. Spin–orbit coupling and zero-point motion are left out. Charged cells have Kumagai and Oba's correction, and vertical levels that of Gake et al., both in our own code, with the film's dielectric constants from perturbation theory in r²SCAN, at Γ in one to three of its cells.", "known_error": "In our tests, mostly on vacancies, H and main-group guests in oxides and nitrides, a site's thermodynamic level in HSE06 moved by 0.05 eV in VASP at the same structures (root mean square), by 0.2 in a cell four times as large, and by 0.2 with 60% more starts, which moved a mean of six sites by 0.1. Most hardly moved, and a few by 1 eV or more. Those starts moved HSE06's vertical levels by 0.4 eV, and formation energies in both HSE06 and r²SCAN by 0.2, apart from two sites in Si₃N₄. Where we compared them, HSE06's gaps of such cells lay from about 1.5 eV under measured ones (SiO₂ and AlN) to about 1 over (Nb₂O₅), so whether a level near an edge is in a real film's gap isn't settled.", "check_against_measurements": "In HSE06, eleven vertical levels in amorphous oxides were 0.9 eV from measured absorption, photoemission and detrapping energies (root mean square), which misses our bar of 0.6, though an absorption also has the attraction that these leave out. The error in a change was 1.2 eV, against 2.1 for predicting none. HSE06's thermodynamic levels in two silicate glasses failed against redox potentials in melts: under 80% of pairs were in order, and changes were worse than predicting none. A melt compensates each charge and these cells don't, and the errors follow the defect's charge, by about 1 eV for each unit.", "warnings": [], "definitions": "A level is the Fermi level at which two relaxed charges are equal in energy, whatever barrier lies between them. A vertical level keeps the atoms of its first charge, and has no attraction between electron and hole. Each method's edges are its own highest filled and lowest empty levels of the same cell with nothing added. They can be tail states, and they and the film's own traps can lie on the miscoordinated atoms that a fast quench leaves. U is the level at which a charge gains an electron less that at which it loses one. It is given only at sites where every carrier is on or beside the defect, and the spin on the B changes in both steps with no bond between anions made or broken, so its mean needn't be the difference of the mean levels. A carrier counts as spread if under about half of it lies in a sphere of 15 atoms' volume. So small a cell can't hold a shallow, hydrogen-like state. A state with no unpaired electron is spin-restricted. Each method has its own state of each charge, which is the lowest that it found, except that one with a spread carrier has to be 0.7 eV lower to count, and one with a carrier trapped elsewhere 0.5 eV. Charges that weren't tried can be lower, as the film itself can trap further carriers. A bond is any contact within 0.45 Å of the covalent radii's sum that no third atom bridges at over 80°. Formation energies have the Fermi level at the method's own valence edge, and exchange atoms with α-rhombohedral B. They leave out what the glass itself gained, where undoing the defect shows a gain. If the B held all the change, its formal valence would be the charge.", "charges_tried": ["+3", "+2", "+1"], "sites": 6, "levels": [{"charges": "+3/+2", "above_valence_edge_in_hse06_ev": {"mean": 4.17, "standard_deviation": 0.41, "sites": 6}, "below_conduction_edge_in_hse06_ev": {"mean": 1.4, "standard_deviation": 0.34, "sites": 6}, "above_valence_edge_by_site_in_hse06_ev": [4.84, 3.91, 4.43, 3.74, 3.89, 4.18], "above_valence_edge_where_all_carriers_are_on_or_beside_the_defect_in_hse06_ev": {"mean": 4.25, "standard_deviation": 0.4, "sites": 5}, "above_valence_edge_in_r2scan_ev": {"mean": 3.27, "standard_deviation": 0.35, "sites": 6}, "notes_on_hse06": ["At 2 of the 6 sites the spin changes on the atoms beside the B, and hardly on the B itself.", "At 1 of the 6 sites a carrier lies mainly on the film's atoms beyond the defect's first neighbours at charge +2, in a trap that the film has anyway or that the defect made."]}, {"charges": "+2/+1", "above_valence_edge_in_hse06_ev": {"mean": 3.69, "standard_deviation": 0.35, "sites": 6}, "below_conduction_edge_in_hse06_ev": {"mean": 1.87, "standard_deviation": 0.47, "sites": 6}, "above_valence_edge_by_site_in_hse06_ev": [3.36, 4.2, 3.47, 4.06, 3.62, 3.45], "above_valence_edge_where_all_carriers_are_on_or_beside_the_defect_in_hse06_ev": {"mean": 3.48, "standard_deviation": 0.11, "sites": 4}, "above_valence_edge_in_r2scan_ev": {"mean": 2.95, "standard_deviation": 0.44, "sites": 6}, "notes_on_hse06": ["At 1 of the 6 sites a carrier lies mainly on the film's atoms beyond the defect's first neighbours at charge +1, in a trap that the film has anyway or that the defect made.", "At 1 of the 6 sites a carrier lies mainly on the film's atoms beyond the defect's first neighbours at charge +2, in a trap that the film has anyway or that the defect made.", "At 1 of the 6 sites the spin changes on the atoms beside the B, and hardly on the B itself."]}, {"charges": "+3/+1", "above_valence_edge_in_hse06_ev": {"mean": 3.93, "standard_deviation": 0.13, "sites": 6}, "below_conduction_edge_in_hse06_ev": {"mean": 1.64, "standard_deviation": 0.2, "sites": 6}, "above_valence_edge_by_site_in_hse06_ev": [4.1, 4.06, 3.95, 3.9, 3.76, 3.81], "above_valence_edge_where_all_carriers_are_on_or_beside_the_defect_in_hse06_ev": {"mean": 3.9, "standard_deviation": 0.13, "sites": 5}, "above_valence_edge_in_r2scan_ev": {"mean": 3.11, "standard_deviation": 0.17, "sites": 6}, "notes_on_hse06": ["At 1 of the 6 sites a carrier lies mainly on the film's atoms beyond the defect's first neighbours at charge +1, in a trap that the film has anyway or that the defect made."]}], "vertical_levels": [{"from_charge": "+3", "to_charge": "+2", "above_valence_edge_in_hse06_ev": {"mean": 5.06, "sites": 1}, "below_conduction_edge_in_hse06_ev": {"mean": 0.57, "sites": 1}, "above_valence_edge_by_site_in_hse06_ev": [null, null, null, null, 5.06, null], "notes_on_hse06": ["At 5 of the 6 sites there is no value, as a carrier lay away from the defect, the orbital nearest the gap wasn't the defect's, the changed state wasn't found on it, or a calculation failed. The mean leaves such sites out."]}, {"from_charge": "+2", "to_charge": "+3", "above_valence_edge_in_hse06_ev": {"mean": 1.97, "standard_deviation": 0.84, "sites": 5}, "below_conduction_edge_in_hse06_ev": {"mean": 3.64, "standard_deviation": 0.87, "sites": 5}, "above_valence_edge_by_site_in_hse06_ev": [2.47, 2.2, 2.05, null, 2.61, 0.52], "notes_on_hse06": ["At 1 of the 6 sites there is no value, as a carrier lay away from the defect, the orbital nearest the gap wasn't the defect's, the changed state wasn't found on it, or a calculation failed. The mean leaves such sites out."]}, {"from_charge": "+2", "to_charge": "+1", "above_valence_edge_in_hse06_ev": {"mean": 5.42, "sites": 1}, "below_conduction_edge_in_hse06_ev": {"mean": 0.23, "sites": 1}, "above_valence_edge_by_site_in_hse06_ev": [5.42, null, null, null, null, null], "notes_on_hse06": ["At 5 of the 6 sites there is no value, as a carrier lay away from the defect, the orbital nearest the gap wasn't the defect's, the changed state wasn't found on it, or a calculation failed. The mean leaves such sites out."]}, {"from_charge": "+1", "to_charge": "+2", "above_valence_edge_in_hse06_ev": {"mean": 0.12, "standard_deviation": 0.39, "sites": 5}, "below_conduction_edge_in_hse06_ev": {"mean": 5.46, "standard_deviation": 0.5, "sites": 5}, "above_valence_edge_by_site_in_hse06_ev": [-0.15, null, -0.29, 0.72, 0.2, 0.11], "notes_on_hse06": ["At 2 of the 6 sites it lies within the valence band.", "At 1 of the 6 sites there is no value, as a carrier lay away from the defect, the orbital nearest the gap wasn't the defect's, the changed state wasn't found on it, or a calculation failed. The mean leaves such sites out."]}], "u_by_charge_in_hse06_ev": {"+2": {"mean": -1.06, "standard_deviation": 0.38, "sites": 3}}, "states_in_hse06": [{"charge": "+3", "sites_where_it_is_the_lowest_of_the_charges_tried_somewhere_in_the_gap": 6, "sites_by_unpaired_electrons": {"0": 6}, "bonds_of_the_added_B": {"O": {"mean_number": 3.3, "mean_length_angstrom": 1.42}}, "formation_energy_in_r2scan_ev": {"mean": -7.36, "standard_deviation": 0.26, "sites": 6}}, {"charge": "+2", "sites_by_where_its_carriers_lie": {"on or beside the defect": 5, "some trapped elsewhere in the film": 1}, "sites_where_it_is_the_lowest_of_the_charges_tried_somewhere_in_the_gap": 2, "sites_by_unpaired_electrons": {"1": 6}, "sites_by_element_with_most_spin": {"Zr": 4, "B": 2}, "the_guests_spin_and_bonds_are_of": "the 5 of these sites with no carrier elsewhere", "spin_on_the_added_B_where_the_state_has_unpaired_electrons": {"mean": 0.33, "standard_deviation": 0.37, "sites": 5}, "bonds_of_the_added_B": {"O": {"mean_number": 2.8, "mean_length_angstrom": 1.4}}, "formation_energy_in_r2scan_ev": {"mean": -4.08, "standard_deviation": 0.35, "sites": 6}}, {"charge": "+1", "sites_by_where_its_carriers_lie": {"on or beside the defect": 5, "some trapped elsewhere in the film": 1}, "sites_where_it_is_the_lowest_of_the_charges_tried_somewhere_in_the_gap": 6, "sites_by_unpaired_electrons": {"0": 6}, "the_guests_spin_and_bonds_are_of": "the 5 of these sites with no carrier elsewhere", "bonds_of_the_added_B": {"O": {"mean_number": 2.0, "mean_length_angstrom": 1.38}, "Si": {"mean_number": 0.8, "mean_length_angstrom": 2.06}, "Zr": {"mean_number": 0.2, "mean_length_angstrom": 2.41}}, "formation_energy_in_r2scan_ev": {"mean": -1.13, "standard_deviation": 0.27, "sites": 6}}], "film": {"cells": 6, "atoms_in_a_cell": {"O": 72, "Si": 18, "Zr": 18}, "atoms_of_all_its_cells_by_number_of_bonds_in_r2scan": {"O": {"2": 202, "3": 216, "4": 14}, "Si": {"4": 105, "5": 3}, "Zr": {"5": 14, "6": 57, "7": 35, "8": 2}}, "density_in_r2scan_rvv10_g_per_cm3": 3.78, "static_dielectric_constant_in_r2scan": 10.42, "electronic_dielectric_constant_in_r2scan": 3.32, "gap_in_hse06_ev": 5.57, "gap_in_r2scan_ev": 4.33, "cells_found_to_trap_one_hole_stably_with_nothing_added_in_hse06": "6 of 6", "level_of_that_hole_above_valence_edge_in_hse06_ev": {"mean": 0.85, "standard_deviation": 0.1, "sites": 6}, "cells_found_to_trap_one_electron_stably_with_nothing_added_in_hse06": "6 of 6", "level_of_that_electron_above_valence_edge_in_hse06_ev": {"mean": 5.01, "standard_deviation": 0.16, "sites": 6}}, "run_times": ["a batch of r²SCAN relaxations in our DFT code, 121 runs (108 to 109 atoms): 12 to 713 s each on 16 vCPUs (AMD EPYC).", "a batch of HSE06 relaxations in our DFT code, 32 runs (108 to 109 atoms): 41 to 366 s each on 16 vCPUs (AMD EPYC, Intel Xeon).", "a batch of HSE06 single points in our DFT code, 6 runs (109 atoms): 32 to 203 s each on 16 vCPUs (AMD EPYC)."]}